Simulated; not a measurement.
{"material": "amorphous Ca₃₆B₃₅Al₂₉ oxide", "nominal_atomic_percent": {"Al": 12.5, "B": 15.09, "Ca": 15.52, "O": 56.9}, "how_its_cells_were_made": "The learned potential PET-MAD-S 1.6 cooled 6 melts of about 102 atoms (starting temperature 3400 to 4100 K) at 93 to 110 K/ps, with its pressure corrected to DFT's, to 45% of their starting temperature, and then to 300 K in a few ps. VASP, in r²SCAN+rVV10 without spin, then relaxed each glass's atoms and volume at 0 K. Springs kept the hot anions from pairing. So fast a quench leaves more disorder than a real glass has, and the composition may really crystallise or unmix.", "cell": "Number 5 of 6. One cell's values scatter about the glass's.", "atoms_in_the_cell": {"Al": 13, "B": 15, "Ca": 16, "O": 58}, "structure": {"method": "A learned potential's quench, last relaxed in r²SCAN+rVV10 by our DFT code.", "cubic_cell_side_angstrom": 10.948, "positions_angstrom": {"Al": [[6.28, 3.54, 9.57], [4.77, 9.6, 6.99], [10.3, 0.57, 2.72], [0.96, 5.45, 9.67], [5.02, 7.92, 1.36], [3.4, 10.34, 0.83], [2.55, 4.69, 4.7], [1.3, 7.63, 4.87], [8.36, 4.21, 5.35], [8.72, 5.25, 9.6], [6.18, 1.39, 7.23], [10.2, 5.77, 3.65], [8.77, 2.47, 8.25]], "B": [[6.97, 8.41, 5.74], [5.78, 1.21, 4.92], [4.15, 4.56, 2.99], [0.52, 3.32, 3.26], [2.88, 9.88, 4.93], [2.98, 4.76, 7.48], [7.49, 6.35, 7.13], [7.45, 8.81, 0.22], [9.33, 6.57, 1.13], [2.66, 7.82, 10.67], [4.36, 1.75, 10.61], [8.38, 10.65, 1.22], [0.16, 9.14, 7.27], [0.57, 1.4, 8.58], [1.85, 10.85, 2.93]], "Ca": [[2.69, 10.59, 8.71], [6.57, 0.1, 9.86], [0.1, 4.08, 6.9], [5.32, 4.21, 6.25], [1.14, 2.27, 0.36], [10.45, 9.56, 9.92], [2.71, 1.67, 5.74], [1.31, 6.26, 1.62], [3.76, 4.65, 0.27], [6.21, 9.62, 3.41], [6.93, 5.51, 2.4], [5.6, 6.93, 9.07], [2.42, 7.33, 7.57], [9.58, 8.76, 3.15], [8.82, 10.82, 5.97], [6.6, 2.31, 2.34]], "O": [[2.69, 8.62, 4.54], [3.65, 7.14, 0.45], [2.28, 0.39, 1.72], [0.08, 4.51, 2.75], [1.79, 7.02, 9.97], [4.06, 5.55, 7.67], [8.91, 3.11, 6.62], [10.33, 5.35, 8.97], [6.27, 8.12, 0.08], [7.86, 9.29, 1.52], [1.89, 6.11, 5.49], [7.48, 0.66, 1.04], [2.67, 0.01, 4.05], [5.67, 2.21, 10.62], [8.12, 9.33, 10.13], [9.76, 10.8, 1.16], [5.24, 0.06, 7.92], [6.86, 0.77, 5.66], [5.66, 5.01, 10.17], [1.36, 4.55, 0.12], [7.94, 8.65, 4.85], [1.13, 9.03, 8.24], [0.81, 0.64, 9.71], [7.12, 7.66, 6.9], [7.56, 3.79, 3.87], [8.1, 3.57, 9.51], [5.9, 2.97, 7.98], [7.76, 1.05, 8.16], [4.21, 0.36, 10.56], [5.77, 7.28, 2.73], [1.84, 4.95, 8.23], [0.62, 10.33, 3.11], [5.58, 0.9, 3.63], [2.49, 9.17, 10.79], [1.42, 1.34, 7.51], [3.31, 10.27, 6.18], [0.31, 7.18, 3.53], [2.88, 5.05, 2.71], [4.53, 9.52, 1.8], [7.3, 5.41, 6.16], [10.33, 7.37, 0.75], [9.07, 0.08, 3.77], [1.39, 3.3, 4.35], [7.72, 6.09, 8.44], [4.94, 1.94, 5.76], [8.51, 5.81, 0.32], [4.29, 4.44, 4.35], [10.49, 2.34, 8.62], [9.0, 6.45, 2.53], [3.28, 2.54, 10.66], [5.75, 9.05, 5.64], [9.99, 9.82, 7.57], [2.85, 3.87, 6.42], [9.84, 5.14, 5.19], [5.06, 4.15, 2.08], [0.38, 8.47, 6.07], [4.18, 8.51, 8.19], [0.14, 2.15, 2.61]]}}, "density": {"method": "The volume that VASP's r²SCAN+rVV10 gave after the learned potential's quench.", "known_error": "It was 4% from the measured density (root mean square) in 45 oxide glasses and dense films.", "g_per_cm3": 2.63}, "thermal_conductivity": {"method": "Calculated by the harmonic theory of Allen and Feldman, in r²SCAN+rVV10 without spin, by our plane-wave PAW DFT code. That relaxed the cell's atoms again at its volume, to 0.003 eV/Å, and found its force constants by perturbation theory, at 500 eV and Γ. They were interpolated to 4×4×4 wavevectors, with the long-ranged forces of the Born charges. A mode's diffusivity sums its couplings to the others by the heat flux, and we gave that sum's delta function a Gaussian's standard deviation of 1.3 meV, which is four spacings of the lower half of the modes. The modes have Bose–Einstein statistics, and the structure is frozen at every temperature. Anharmonicity, the long free paths of sound waves, any electrons' heat and a film's interfaces are left out.", "known_error": "It usually reads low, and it failed its check on films. For about 55 bulk oxide glasses at room temperature, it gave a median 0.8 of the measured value, and 0.65 to 1.1 for eight in ten. About a quarter of those were measured as diffusivities, which we multiplied by our own heat capacities. For 19 oxide and nitride films the median was 0.8 too, but that range was 0.5 to 1.6, and it predicted the changes between one laboratory's films no better than assuming none. In–Zn and In–Ga–Zn oxides read 0.45 to 0.75, and no oxide of Hf or Zr could be checked. Other temperatures are nearly unchecked, and the cold values can be much lower still, as Si₃N₄'s was at 100 K.", "cautions": ["Some of these results are doubtful; see the notes after them."], "at_300_k_w_per_m_k": 0.835, "along_x_y_and_z_at_300_k_w_per_m_k": [0.854, 0.846, 0.805], "by_temperature_w_per_m_k": {"100 K": 0.483, "150 K": 0.638, "200 K": 0.732, "250 K": 0.793, "300 K": 0.835, "400 K": 0.889, "500 K": 0.922, "600 K": 0.943}, "notes_on_the_results": {"cautions": ["In this cell, some interpolated modes away from Γ are imaginary, and are left out."]}}, "dielectric_response": {"method": "Perturbation theory in r²SCAN+rVV10 by our DFT code, on a shifted 2×2×2 mesh, with the ions' part from the harmonic modes at Γ. One soft mode can dominate that part in a cell.", "known_error": "These weren't themselves checked against measurements. In 356 oxide cells both constants were a median 2% above those of a method in VASP, whose static constant erred by about 25% against measured oxides. That one was 1.6 to 1.8 times too high for five of nine films with much La or Zr, and only 0.4 to 0.6 of the four highest measured constants, those of Nb₂O₅, SrTa₂O₆, LaLuO₃ and a bismuth borate.", "electronic_dielectric_constant": 2.64, "static_dielectric_constant": 8.85, "mean_born_charges_e": {"Al": 2.57, "B": 2.05, "Ca": 2.35, "O": -1.75}}, "run_times": ["r²SCAN+rVV10 relaxation, perturbation theory with a field and Allen–Feldman sums in our DFT code (102 atoms): 439 s on 16 vCPUs (AMD EPYC)."]}